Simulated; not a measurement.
{"formula": "BaCr(AsO4)2", "space_group": "C2/m", "property": "magnetocrystalline anisotropy and orbital moments", "method": {"name": "r²SCAN with spin–orbit coupling, in the projected form, by second variation", "program": "dft", "known_error": "Our tests hardly cover such a crystal, and so don't give its error. r²SCAN has no unique form for spins that can tilt. On 60 random magnets with small cells, in the DFT code but with older PAW data and coarser k-meshes, the spin–orbit part in its multicollinear form, which we trust less, differed from the projected form's by a median of 21%, and had the other sign for 6. In the projected form, second variation came within 10% of self-consistent runs for 56 of the 58 of those that had both."}, "notes": ["These values belong to the calculated collinear order, which may well not be the real one, and another order would have others.", "In the calculated order, spins are opposed in half of the Cr–Cr pairs at 4.85 Å and in all at 5.39 Å. The real crystal's pattern can be another.", "The anisotropy is for 0 K, and includes the dipolar energy. We haven't tested the orbital moments against measurements.", "An element's sites are numbered as they come in the structure.", "The remaining notes are on the crystal's structure and ground state.", "r²SCAN+U can choose the wrong magnetic order, or give one to a crystal that really has none."], "caution": "Some of these results are doubtful; see the notes after them.", "structure": {"cell": {"a": 8.072, "b": 5.394, "c": 7.823, "beta": 95.4}, "sites": [["Ba", "2a", 0, 0, 0], ["Cr", "2c", 0, 0, 0.5], ["As", "4i", 0.3756, 0, 0.6987], ["O", "4i", 0.229, 0, 0.5268], ["O", "4i", 0.3147, 0, 0.8955], ["O", "8j", 0.0041, 0.2442, 0.3183]], "relaxed_in": "r²SCAN+U (U = 1 eV on Cr)", "starting_structure": "a calculated one, made by putting other elements into a structure from the Materials Project or the Crystallography Open Database and relaxing it with the learned potential PET-OMat"}, "values": {"anisotropy_constant_MJ_per_m3": 0.088, "anisotropy_energy_meV_per_magnetic_atom": 0.094, "easy_axis": "[1 −0.06 0.92]", "hard_axis": "[0 1 0.03]", "direction_is_clear_of_the_known_error": null, "orbital_moments_μB": {"spins along [1 −0.06 0.92]": {"Cr": -0.043, "O1": 0.003}, "spins along [−0.85 −0.07 1]": {"Cr": -0.03, "O1": 0.001}}}, "ground_state": {"method": "r²SCAN+U", "program": "dft", "energy_above_hull_meV_per_atom": 28, "magnetic_order": "antiferromagnetic"}, "notes_on_the_results": {"notes": ["These values may be far off, even in sign, since it is an insulator whose Cr has 2 of one spin's d orbitals, and none of the other's, over 80% full.", "Spin–orbit coupling is added to the collinear state by second variation. In r²SCAN the spin moments within atomic spheres are Cr ±1.68, O1 ±0.05 μB. This calculation leaves out the U, so its moments and gap differ from the ground state's. Without spin–orbit coupling, and on a rough k-mesh, the gap is about 0.6 eV.", "The easiest direction comes out as [1 −0.06 0.92]. Spins along [−0.85 −0.07 1] cost 0.094 meV per magnetic atom more, and along [0 1 0.03], the hardest, 0.306. The barrier between the first two is K = 0.088 MJ/m³. In our tests on insulators semilocal functionals have missed by as much as this K, so which direction is easiest is in some doubt. The order has less symmetry than the crystal, and this is for the domain whose spins are reversed by the shortest step along [110] and kept by that along [1 −1 0].", "In meV per magnetic atom, the energy along [−0.85 −0.07 1] less that along [1 −0.06 0.92] is made of +0.095 from spin–orbit coupling in second variation and −0.001 from the dipolar fields between the atoms (without a sample's shape). Half the change in each element's spin–orbit energy is Ba −0.001, Cr +0.084, As +0.004, O +0.008. That splits what two elements cause together equally between them, and would add up to the first part if second order were exact.", "Orbital moments are means over a site's atoms, projected on orthogonalised (Löwdin) atomic orbitals, in second variation, and positive where parallel to the atom's spin.", "The dipolar part is summed over the spin density of the run without spin–orbit coupling. It leaves out each atom's field on itself, taking an atom to be all the points that lie nearest to it. With touching spheres as the atoms, it would be −0.002 meV per magnetic atom, in place of −0.001.", "In its projected form, r²SCAN sees the spin density only along the direction that is being tested, so a tilt of the spins away from that direction has no exchange field.", "The finest k-mesh has 432 points, with a smearing of 0.05 eV. The directions are compared by their free energies at that smearing. The PAW data and the cutoff, of 594 eV, are the defaults of the DFT code.", "The remaining notes are on the crystal's structure and ground state.", "In our tests on oxides of tetravalent or pentavalent Cr, so narrow a gap in r²SCAN with a U was typically a quarter of HSE06's. So it may be several times too narrow, though the only one that we could set against measurement was too wide."]}, "run_times": {"this_property": ["r²SCAN single point (24 atoms, 54 k-points, spin-polarised): 38 s on 8 vCPUs (Intel Xeon).", "NumPy and SciPy, dipolar sum over the spin density: 11 s on 8 vCPUs (Intel Xeon).", "r²SCAN single point with force-theorem magnetic anisotropy, continued from the converged state (24 atoms, 54 k-points, 432-point k-mesh for the non-self-consistent bands, spin-polarised): 10 min on 8 vCPUs (Intel Xeon).", "Together these used 87 vCPU-minutes."]}}